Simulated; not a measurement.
{"formula": "BaS", "space_group": "Fm-3m", "property": "an insulator's quasiparticle gap, as photoemission measures it", "method": {"name": "G₀W₀, starting from the crystal as relaxed in r²SCAN+rVV10", "program": "dft", "settings": {"start": "HSE06"}, "as_run": ["G₀W₀ from HSE06, by the DFT code, on the structure that r²SCAN+rVV10 relaxed in the DFT code, with the screening's full dependence on frequency and without spin–orbit coupling or phonons."], "by_quantity": ["band gap, least direct gap: G₀W₀ from HSE06"], "in_general": "One step of many-body perturbation theory corrects a starting functional's band edges for screened exchange and correlation. Excitons, phonons and spin–orbit coupling, which usually lower absorption edges, are left out. Started from r²SCAN it averaged 0.1 eV above 24 simple solids' measured gaps, and started from HSE06 0.3, scattering by 0.2. From r²SCAN, shallow filled d levels left gaps too narrow, by 1.4 eV in CuCl and 0.5 in ZnO, probably partly because our basis is incomplete. The DFT code calculates the quasiparticle levels. Our own scripts extrapolate them in plane waves and k-points, interpolate the corrections onto the crystal's denser bands, and for heavy atoms may estimate spin–orbit coupling from its effect in r²SCAN."}, "notes": ["G₀W₀ from HSE06, by the DFT code, on the structure that r²SCAN+rVV10 relaxed in the DFT code, with the screening's full dependence on frequency and without spin–orbit coupling or phonons."], "structure": {"cell": {"a": 6.392}, "sites": [["Ba", "4a", 0, 0, 0], ["S", "4b", 0.5, 0.5, 0.5]], "relaxed_in": "r²SCAN+rVV10", "starting_structure": "a measured one from the Crystallography Open Database"}, "values": {"band_gap_by_G₀W₀_from_HSE06_in_eV": 4.09, "least_direct_gap_by_G₀W₀_from_HSE06_in_eV": 4.23, "excess_of_the_least_direct_gap_over_the_band_gap_by_G₀W₀_from_HSE06_in_eV": 0.14}, "notes_on_the_results": {"notes": ["Band gap by G₀W₀: 4.09 eV, indirect, from Γ to X. The least direct gap is 4.23 eV, at X.", "In HSE06, G₀W₀'s two edge states lie 3.12 eV apart. With bare exact exchange in place of HSE06's exchange and correlation they would lie 9.2 eV apart, so screening takes back 5.1 eV. The quasiparticles' weights Z are 0.79 at the top and 0.83 at the bottom.", "Convergence: 64 k-points, with the screening and the empty bands cut off at 100 eV, give an unconverged 3.81 eV. Extrapolating the mesh, from 27 and 64 points, changes that by +0.03 eV. Extrapolating the basis, by runs with harder PAW files and cutoffs of up to 600 eV on a coarser mesh, from r²SCAN, changes it by +0.25 eV. The numerical error is about ±0.06 eV, mostly from the basis.", "Spin–orbit coupling narrows r²SCAN's gap by 0.04 eV."], "on_the_method": {"caveats": ["The numerical error is about ±0.06 eV, mostly from the basis."], "uncertainty_of_the_calculation": {"band gap": "0.06 eV"}}}, "run_times": {"this_calculation": ["G₀W₀@HSE06 quasiparticle energies with their ground state, 2 runs (2 atoms, 156 bands, 100 eV screening cutoff): 15 s (3×3×3 k-mesh) and 26 s (4×4×4 k-mesh) on 4 vCPUs (Intel Xeon).", "G₀W₀@r²SCAN quasiparticle energies with their ground state, 3 runs (2 atoms, 2×2×2 k-mesh): from 2 s (156 bands, 100 eV screening cutoff) to 94 s (1,194 bands, 400 eV screening cutoff) on 4 vCPUs (Intel Xeon), summing to 1.9 min.", "G₀W₀@r²SCAN quasiparticle energies with their ground state (2 atoms, 2×2×2 k-mesh, 2,187 bands, 600 eV screening cutoff): 3.2 min on 16 vCPUs (Intel Xeon).", "r²SCAN+rVV10 single point with band energies (2 atoms, 5×5×5 k-mesh, bands at 7 k-points): 2 s on 4 vCPUs (AMD EPYC).", "r²SCAN single point, 2 runs (2 atoms): 1 s (5×5×5 k-mesh) and 1 s (8×8×8 k-mesh) on 4 vCPUs (Intel Xeon).", "r²SCAN single point with band energies, 3 runs (2 atoms, 5×5×5 k-mesh): from 1 s (bands at 6 k-points) to 3 s (bands at 47 k-points) on 4 vCPUs (Intel Xeon), summing to 6 s.", "r²SCAN+SOC single point with band energies (2 atoms, 5×5×5 k-mesh, with a search for the band edges over many further k-points): 8 s on 4 vCPUs (Intel Xeon).", "Together these used 63 vCPU-minutes."]}}